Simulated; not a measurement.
{"formula": "Fr2LiLaBr6", "space_group": "Fm-3m", "property": "refractive index and optical absorption", "method": {"name": "r²SCAN+rVV10 by independent particles, moved to HSE06's gap, without excitons, local fields, phonons or spin–orbit coupling", "program": "dft", "known_error": "In our tests on 54 crystals with direct gaps over 1.2 eV, it missed the refractive index measured below the gap by 3% on average, while Abbe numbers were about a quarter too high, and absorption near the edge was often only half the measured."}, "notes": ["r²SCAN+rVV10 misplaces the f levels of La, so the transitions from or to them are unreliable.", "The onsets rest on HSE06's gap, which is too narrow in such halides, and leave out excitons, which lower a real edge and so take back part of that error. In our tests on five, that gap lay from 1.5 eV under the measured edge of absorption to 0.3 above it.", "The remaining notes are on the crystal's structure and ground state.", "Nearly all the compounds of Fr from which the hull is built are copies of like elements' compounds, so a missing competing phase is likelier than usual.", "The gap of a halide in r²SCAN+rVV10 is typically 25 to 35% too narrow, by our tests.", "With spin–orbit coupling a gap in r²SCAN+rVV10 is usually too narrow, so it needn't be nearer the real one than the gap without."], "caution": "Some of these results are doubtful; see the notes after them.", "values": {"refractive_index_at_long_wavelengths": 1.8, "electronic_permittivity": 3.25, "refractive_index_at_589_nm": 1.84, "abbe_number": 33, "onset_of_direct_absorption_at_1_per_μm_eV": 5.42, "onset_above_band_gap_eV": 0.08, "onset_of_direct_absorption_at_10_per_μm_eV": 5.54, "direct_absorption_at_589_nm_per_μm": 0, "efficiency_of_an_ideal_solar_cell_0.5_μm_thick_by_direct_absorption_percent": 0.0}, "structure": {"cell": {"a": 11.242}, "sites": [["Fr", "8c", 0.25, 0.25, 0.25], ["Li", "4a", 0, 0, 0], ["La", "4b", 0.5, 0.5, 0.5], ["Br", "24e", 0.2412, 0, 0]], "relaxed_in": "r²SCAN+rVV10", "starting_structure": "a guess, made by putting other elements into another crystal's structure, with its cell estimated from like compounds, by learned potentials and a fit to DFT's volumes"}, "ground_state": {"method": "r²SCAN+rVV10", "program": "dft", "energy_above_hull_meV_per_atom": 0, "magnetic_order": "none"}, "notes_on_the_results": {"notes": ["Every transition is moved up by 0.91 eV, which makes the least direct gap 5.34 eV, as in HSE06. That is also its band gap.", "The transition across r²SCAN+rVV10's least direct gap, at Γ, is forbidden or nearly so: its Kane energy 2|p|²/m is under 0.01 eV. The first transition at that point whose mean Kane energy is 1 eV or more lies 0.54 eV higher.", "Up to 12 eV, the mean ε₂, smoothed by 0.1 eV, has peaks of 4.6 at 6.4 eV, 5.3 at 8.8 eV and 3.5 at 10.1 eV.", "Spin–orbit coupling, which is left out, narrows the least direct gap by 0.13 eV, and may move the onsets by as much."]}, "run_times": {"this_property": ["HSE06 single point with band energies (10 atoms, 16 k-points, bands at 2 k-points): 13 s on 16 vCPUs (Intel Xeon).", "r²SCAN+rVV10 single point with independent-particle optics, 2 runs (10 atoms, 4×4×4 k-mesh): 32 s (1 k-point for the optics, 41 empty bands) and 2.1 min (73 empty bands, k·p interpolation between the k-points) on 4 vCPUs (Intel Xeon).", "Together these used 14 vCPU-minutes."]}}